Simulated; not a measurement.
{"step": "O–H → H on another O, sought towards the channel's middle, in a cell of charge +1", "site": "one of the stack's own O atoms", "place": "0.2 Å into the amorphous InGaZn₄O₇ from interface 2, amorphous InGaZn₄O₇ over amorphous Al₂O₃", "stack": "amorphous Al₂O₃ on amorphous InGaZn₄O₇", "series": ["a proton's hop in amorphous InGaZn₄O₇, towards the channel's middle, in a stack of amorphous Al₂O₃ on amorphous InGaZn₄O₇, by its depth at interface 2, amorphous InGaZn₄O₇ over amorphous Al₂O₃"], "model": "The clean cell has 273 atoms and is 11.0 × 11.0 Å in the plane. It repeats 14 Å of amorphous InGaZn₄O₇ and 11 Å of amorphous Al₂O₃, with no vacuum. The periodic stack has 14 Å of amorphous InGaZn₄O₇ and 11 Å of amorphous Al₂O₃, with two abrupt interfaces and no hydrogen. Both glasses were melted and quenched together, with walls to keep their cations from mixing, on the learned potential NEP89, and then annealed on the learned potential PET-MAD, while a restraint kept the layers from polarising along the normal. This one was chosen from 10 that r²SCAN relaxed, by their energies, gaps, built-in fields and odd coordinations. r²SCAN aged it by keeping whichever of 490 local disturbances lowered it, and relaxed its atoms and its period at a fixed area. The disorder of so small a cell leaves a built-in field of about 0.6 V/nm in the amorphous Al₂O₃, in r²SCAN. It is one model of many possible local structures.", "method": "Plane-wave PAW DFT in our DFT code, with waves that fade out about a cutoff of 510 eV and end at 561, the one k-point (¼, ¼, ¼) and 0.01 eV of Gaussian smearing. A model of springs sketched routes for this step, with its possible partners and the sides from which they meet. PET-MAD and another learned potential followed those, and proposed 2 routes. The meta-GGA r²SCAN took a single point at each one's top, and relaxed the ends of each, with all atoms free in a fixed lattice. It ran a climbing-image nudged elastic band of five inner images on 1 of them. That path dipped under an end, so it was run again from the dip. The screened hybrid HSE06 then relaxed that route's ends and band again. The values in the double range-separated hybrid HISS are single points on HSE06's structures. A charge's periodic images are removed by this study's own solution of Komsa and Pasquarello's model for layered dielectrics. A band edge is the bulk's in the same functional, lined up by the potential in its layer. Every functional's start, top and end were solved with a search for lower electronic states. This is one step at one site of one model, and another mechanism can be lower. The energies have no vibrations, tunnelling or temperature.", "known_errors": "Against 10 measured activation energies of H₂'s reaction with dangling bonds and of the H's loss, with zero-point terms, HSE06 was 0.35 eV off on average (16% of their size). That missed our marks, but beat predicting no change between like cases. The others' mean misses were: HISS 0.36 eV (17%), r²SCAN 0.39 eV (18%). At the Si and Ge of a channel, its barriers counted from H₂ in the gas were on average 0.33 eV too low (21%), and its energies to free an H atom 0.48 eV too high (18%). Some of the measured barriers count from H₂ dissolved in the oxide, which could move that first error by 0.1 eV (6%) either way. Those are all in Si, SiGe, SiC or SiO₂, and no other material's, passivant's or step's energy was checked. In 162 cases drawn at random, a wider search from another seed found a top over 0.1 eV lower in r²SCAN for 11, by up to 1.05 eV (65% of its barrier). In 124 cases, VASP's r²SCAN barrier on the same structures differed by 0.01 eV on average (0.9%).", "notes": ["In HSE06 an atom over 5 Å away moves by over 0.4 Å between the ends, so the energies may include a change in the stack itself.", "The two paths differ in whether Zn60–O80, O130–Al145, Al175–O214 and Zn60–O253 change, so some of the functionals' spread may come from that."], "conventions": "The reaction energy is the end's less the start's. Each is this route's own local minimum, with the reactants or the products side by side, and their lowest form can lie well under it. Atoms keep their numbers in the clean stack, but for added ones and the site's own H, which follow those, and z runs across the layers. Each near atom is given in one periodic image, so a bond may cross the cell's edge. An IAO charge is an atom's charge in our DFT code's intrinsic atomic orbitals. This thin cell's gap is wider than the bulk's, so it can hold a carrier on atoms that it would leave in a thick layer.", "bonds_in_HSE06": {"broken": ["In19–O131", "In20–O120", "Zn30–O271", "Zn43–O223", "Zn43–O235", "Zn58–O212", "Zn60–O80", "O113–H274", "O130–Al145", "Al175–O214"], "formed": ["Ga11–O131", "In19–O113", "In19–O212", "Zn32–O271", "Zn33–O85", "Zn43–O117", "Zn43–O141", "Zn58–O235", "Zn60–O253", "O120–H274"]}, "barrier_eV": {"HSE06": 0.67, "HISS": 0.72, "r²SCAN": 0.58}, "reverse_barrier_eV": {"HSE06": 0.28, "HISS": 0.38, "r²SCAN": 0.23}, "reaction_energy_eV": {"HSE06": 0.4, "HISS": 0.34, "r²SCAN": 0.35}, "agreement_of_the_functionals": {"spread_of_the_barrier": "0.14 eV, or 21% of HSE06's barrier", "all_give_the_reaction_energy_one_sign": true}, "paths": {"HSE06": {"distance_along_it_angstrom": [0.0, 1.22, 2.41, 3.52, 4.47, 5.63, 6.77], "uncorrected_energy_eV": [0.0, 0.08, 0.69, 0.59, 0.61, 0.52, 0.37], "lengths_angstrom": {"Ga11–O131": [3.5, 3.58, 3.67, 3.66, 3.51, 2.71, 1.99], "In19–O113": [3.25, 3.1, 2.86, 2.62, 2.36, 2.23, 2.21], "In19–O131": [2.17, 2.19, 2.27, 2.32, 2.78, 3.7, 4.07], "In19–O212": [3.31, 2.85, 2.58, 2.6, 2.35, 2.23, 2.23], "In20–O120": [2.37, 2.38, 2.69, 2.96, 2.93, 3.02, 3.05], "Zn30–O271": [2.1, 2.07, 2.07, 2.11, 2.15, 2.48, 2.9], "Zn32–O271": [2.56, 2.66, 2.68, 2.53, 2.36, 2.17, 2.08], "Zn33–O85": [2.85, 2.84, 2.83, 2.83, 2.8, 2.49, 2.17], "Zn43–O117": [2.76, 2.73, 2.76, 2.79, 2.29, 2.19, 2.15], "Zn43–O141": [2.76, 2.5, 2.45, 2.42, 2.25, 2.16, 2.13], "Zn43–O223": [2.2, 2.23, 2.23, 2.23, 2.81, 3.09, 3.31], "Zn43–O235": [1.97, 2.02, 2.03, 2.04, 2.12, 2.34, 2.54], "Zn58–O212": [2.02, 2.12, 2.33, 2.33, 2.72, 3.01, 3.07], "Zn58–O235": [3.1, 2.99, 2.92, 2.9, 2.45, 2.14, 2.1], "Zn60–O80": [2.17, 2.23, 2.24, 2.27, 2.32, 2.43, 2.54], "Zn60–O253": [2.72, 2.46, 2.41, 2.37, 2.31, 2.25, 2.22], "O113–H274": [0.96, 0.98, 1.67, 2.48, 2.69, 2.83, 2.88], "O120–H274": [2.22, 1.84, 1.0, 0.97, 0.98, 0.97, 0.97], "O130–Al145": [2.22, 2.88, 2.93, 2.89, 2.92, 2.9, 2.89], "Al175–O214": [2.12, 2.7, 2.76, 2.74, 2.79, 2.78, 2.79]}}, "r²SCAN": {"distance_along_it_angstrom": [0.0, 0.86, 1.77, 2.81, 3.73, 4.85, 5.99], "uncorrected_energy_eV": [0.0, 0.3, 0.59, 0.49, 0.5, 0.46, 0.32], "lengths_angstrom": {"Ga11–O131": [3.52, 3.67, 3.68, 3.67, 3.6, 2.81, 2.03], "In19–O113": [3.16, 2.92, 2.81, 2.58, 2.41, 2.25, 2.23], "In19–O131": [2.2, 2.26, 2.33, 2.38, 2.64, 3.6, 4.04], "In19–O212": [2.91, 2.53, 2.44, 2.46, 2.35, 2.22, 2.22], "In20–O120": [2.32, 2.37, 2.65, 2.91, 2.89, 2.97, 3.03], "Zn30–O271": [2.06, 2.04, 2.05, 2.08, 2.11, 2.35, 2.77], "Zn32–O271": [2.64, 2.7, 2.67, 2.55, 2.41, 2.21, 2.1], "Zn33–O85": [2.77, 2.79, 2.78, 2.78, 2.76, 2.48, 2.18], "Zn43–O117": [2.77, 2.79, 2.82, 2.85, 2.28, 2.21, 2.16], "Zn43–O141": [2.56, 2.43, 2.4, 2.38, 2.24, 2.16, 2.14], "Zn43–O223": [2.2, 2.2, 2.2, 2.2, 2.86, 3.1, 3.32], "Zn43–O235": [2.02, 2.06, 2.06, 2.07, 2.15, 2.35, 2.54], "Zn58–O212": [2.09, 2.31, 2.43, 2.42, 2.78, 3.02, 3.09], "Zn58–O235": [2.99, 2.86, 2.82, 2.8, 2.4, 2.14, 2.09], "O113–H274": [0.97, 1.05, 1.71, 2.45, 2.67, 2.79, 2.85], "O120–H274": [2.0, 1.48, 1.0, 0.98, 0.98, 0.98, 0.98]}}}, "hydrogen's_vibrations_in_r²SCAN": {"moving_atoms_with_all_others_held": ["H274"], "harmonic_modes_per_cm": {"start": [564, 1017, 3488], "top": [812, 1115, 2954], "end": [800, 1020, 3374]}, "note": "The top's unstable mode needs atoms that are held here, so it isn't among these, and the top's zero-point term keeps a mode too many.", "zero_point_energy_to_add_eV": {"barrier": {"H": -0.012, "D": -0.008}, "reverse_barrier": {"H": -0.019, "D": -0.014}, "reaction_energy": {"H": 0.008, "D": 0.006}}}, "rates": {"about": "Estimates as (kT/h) exp(−barrier/kT), with any zero-point term above, and with no entropy or tunnelling. They are for atoms that already lie as at that end, so the supply of a reactant isn't in them. A barrier under 0.15 eV has none, nor has a path with no top between its ends, or an end that is held or that lies over a dip. The isotope ratio is from the harmonic partition functions of the modes above. An error of 0.1 eV is a factor of 18 at 125 °C, and of 6 at 400 °C.", "forward at 125 °C": {"log10_per_second": {"HSE06": 4.6, "HISS": 4.0, "r²SCAN": 5.7}, "spread_in_decades": 1.7, "rate_over_that_with_D_for_every_moving_H": 1.2}, "forward at 400 °C": {"log10_per_second": {"HSE06": 8.2, "HISS": 7.8, "r²SCAN": 8.9}, "spread_in_decades": 1.1, "rate_over_that_with_D_for_every_moving_H": 1.1}, "reverse at 125 °C": {"log10_per_second": {"HSE06": 9.6, "HISS": 8.3, "r²SCAN": 10.2}, "spread_in_decades": 1.9, "rate_over_that_with_D_for_every_moving_H": 1.2}, "reverse at 400 °C": {"log10_per_second": {"HSE06": 11.2, "HISS": 10.4, "r²SCAN": 11.6}, "spread_in_decades": 1.2, "rate_over_that_with_D_for_every_moving_H": 1.1}}, "electrons_in_HSE06": {"gap of amorphous InGaZn₄O₇, eV": 2.47, "start": {"iao_charges": {"H274": 0.37, "O113": -0.88, "O120": -0.95}}, "top": {"iao_charges": {"H274": 0.37, "O113": -1.05, "O120": -0.88}}, "end": {"iao_charges": {"H274": 0.36, "O113": -0.97, "O120": -0.84}}}, "ends_in_HSE06": {"start": [{"atom": "H274", "bonds_angstrom": {"O113": 0.963}}, {"atom": "O113", "bonds_angstrom": {"H274": 0.963, "Al152": 1.808, "Zn58": 2.213}, "bond_angles_degrees": [108.7, 123.9, 124.9]}, {"atom": "O120", "bonds_angstrom": {"Zn44": 1.969, "In19": 2.109, "In21": 2.247, "In20": 2.367}, "bond_angles_degrees": [97.1, 97.1, 103.6, 107.4, 119.7, 126.7]}], "end": [{"atom": "H274", "bonds_angstrom": {"O120": 0.972}}, {"atom": "O113", "bonds_angstrom": {"Al152": 1.815, "Zn58": 2.065, "In19": 2.214}, "bond_angles_degrees": [97.5, 102.0, 158.3]}, {"atom": "O120", "bonds_angstrom": {"H274": 0.972, "Zn44": 2.021, "In21": 2.195, "In19": 2.348}, "bond_angles_degrees": [91.4, 99.5, 104.3, 111.7, 122.4, 123.3]}]}, "near_atoms_in_HSE06_angstrom": {"start": {"H274": [-0.84, -0.42, -0.62], "O120": [0.6, 0.26, 0.92], "O113": [-1.65, -0.18, -1.09], "Zn44": [1.49, -1.41, 0.37], "In19": [-1.02, -0.4, 2.09], "In20": [0.39, 2.24, -0.37], "O109": [1.81, 1.09, -1.43], "O82": [0.67, -2.14, -1.21], "O69": [-0.37, -2.27, 1.23], "Al152": [-1.2, 0.53, -2.69], "O129": [0.33, -0.3, -3.19], "Ga1": [-0.66, -3.13, -0.41], "O139": [1.29, 2.84, 1.55], "In21": [1.81, 1.15, 2.59], "O135": [-0.79, 2.15, -2.23], "Zn58": [-3.63, 0.06, -0.14], "O97": [-2.36, 1.18, 2.39], "O131": [0.08, 0.53, 3.7], "Al189": [3.4, 0.93, -0.65], "O212": [-3.48, -1.87, 0.43], "O67": [3.61, 0.82, 1.14], "Al175": [-3.62, -2.34, -1.36], "O271": [-2.13, -1.29, 3.65], "O221": [-2.58, 0.43, -3.77], "Zn32": [-0.88, -3.34, 2.77], "O242": [-4.29, -0.79, -1.72], "O117": [4.11, 2.46, -1.04], "Zn43": [-4.17, 2.79, -1.34], "O223": [-3.07, 3.14, -3.21], "O214": [-3.37, -2.44, -3.46], "O235": [-5.05, 1.47, -2.51], "O85": [-0.59, 3.46, 4.82], "O130": [-5.1, -3.35, -1.49], "Zn30": [-2.86, -3.01, 4.61], "Ga11": [1.17, 3.55, 5.11], "O141": [-3.98, 5.3, -0.2], "Zn33": [-2.15, 5.37, 3.37], "Al145": [-4.97, -3.35, -3.71], "O80": [5.47, -4.01, 2.02], "Zn60": [4.91, -4.24, 4.11], "O253": [4.81, -5.04, 6.7]}, "top, those over 0.1 Å from the start": {"H274": [0.0, 0.0, 0.0], "O120": [0.56, 0.01, 0.83], "O113": [-1.44, 0.22, -0.82], "Zn44": [1.52, -1.69, 0.48], "In19": [-1.26, -0.58, 1.93], "In20": [0.26, 2.33, -0.5], "O69": [-0.32, -2.4, 1.26], "Al152": [-1.19, 0.58, -2.55], "O139": [1.09, 2.7, 1.46], "O135": [-0.78, 2.27, -2.36], "Zn58": [-3.35, 0.32, -0.33], "O131": [0.02, 0.4, 3.53], "O212": [-3.23, -1.75, 0.73], "Al175": [-3.63, -2.34, -0.92], "Zn32": [-0.85, -3.45, 2.78], "O242": [-4.19, -0.86, -1.61], "Zn43": [-4.22, 2.96, -1.29], "O223": [-3.1, 3.24, -3.2], "O214": [-3.31, -2.47, -3.66], "O130": [-5.04, -3.36, -0.95], "O141": [-3.99, 5.16, -0.22], "Al145": [-4.89, -3.34, -3.88], "O80": [5.54, -4.06, 2.13], "Zn60": [4.9, -4.3, 4.27], "O253": [4.78, -4.98, 6.57]}, "end, those over 0.1 Å from the start": {"H274": [1.05, 0.33, 0.34], "O120": [0.81, -0.07, 1.19], "O113": [-1.62, 0.28, -0.76], "Zn44": [1.5, -1.88, 0.6], "In19": [-1.49, -0.54, 1.3], "In20": [0.23, 2.4, -0.52], "O109": [1.79, 1.09, -1.29], "O82": [0.79, -2.22, -1.18], "O69": [-0.37, -2.42, 1.15], "Al152": [-1.18, 0.54, -2.5], "O129": [0.34, -0.29, -3.05], "Ga1": [-0.63, -3.18, -0.49], "O139": [1.06, 2.69, 1.44], "O135": [-0.74, 2.22, -2.36], "Zn58": [-3.62, 0.75, -0.91], "O97": [-2.27, 1.19, 2.3], "O131": [0.45, 1.37, 4.32], "O212": [-3.22, -1.83, 0.72], "Al175": [-3.62, -2.31, -0.93], "O271": [-1.55, -1.12, 3.38], "O221": [-2.53, 0.41, -3.64], "Zn32": [-0.88, -3.04, 2.96], "O242": [-4.21, -0.89, -1.68], "Zn43": [-4.94, 3.31, -0.63], "O223": [-3.03, 3.2, -3.32], "O214": [-3.29, -2.49, -3.7], "O235": [-4.94, 1.46, -2.37], "O85": [-0.85, 3.68, 4.61], "O130": [-5.04, -3.33, -1.01], "Zn30": [-2.93, -3.22, 4.81], "Ga11": [0.91, 3.2, 4.97], "O141": [-4.04, 5.19, -0.21], "Zn33": [-1.88, 5.25, 3.51], "Al145": [-4.89, -3.32, -3.9], "O80": [5.56, -4.01, 2.07], "Zn60": [4.76, -4.35, 4.46], "O253": [4.51, -5.14, 6.52]}}, "run_times": ["r²SCAN relaxation in our DFT code (273 atoms): 41 s on 16 vCPUs (AMD EPYC).", "r²SCAN single point with a search for lower states in our DFT code, 4 runs (273 to 274 atoms): 156 to 242 s each on 16 vCPUs (AMD EPYC, Intel Xeon).", "sketches of the reaction's routes from a model of springs: 3 s on 2 vCPUs (AMD EPYC).", "searches for saddles and their ends with a learned potential, and not DFT (274 atoms): 19 s on one shared H100.", "r²SCAN single point in our DFT code, 2 runs (274 atoms): 55 to 60 s each on 16 vCPUs (AMD EPYC).", "r²SCAN relaxation of a reaction's end in our DFT code, 6 runs (274 atoms): 100 to 169 s each on 16 vCPUs (AMD EPYC).", "search of the reaction's routes with the learned potential PET-MAD (274 atoms): 840 s on 16 vCPUs (AMD EPYC).", "r²SCAN elastic band in our DFT code, 2 runs (274 atoms): 881 to 2,065 s each on 16 vCPUs (AMD EPYC).", "HSE06 relaxation in our DFT code (273 atoms): 400 s on 16 vCPUs (AMD EPYC).", "HSE06 single point with a search for lower states in our DFT code (273 atoms): 607 s on 32 vCPUs (AMD EPYC).", "HSE06 relaxation of a reaction's end in our DFT code, 2 runs (274 atoms): 18 to 20 s each on one H200.", "HSE06 elastic band in our DFT code (274 atoms): 104 s on one H200.", "HSE06 single point with a search for lower states in our DFT code, 3 runs (274 atoms): 36 to 40 s each on one H200.", "HISS single point with a search for lower states in our DFT code, 3 runs (274 atoms): 53 to 76 s each on one H200.", "HISS single point with a search for lower states in our DFT code (273 atoms): 625 s on 32 vCPUs (AMD EPYC).", "r²SCAN displacements of hydrogen in our DFT code, 3 runs (274 atoms): 188 to 218 s each on 16 vCPUs (AMD EPYC)."]}